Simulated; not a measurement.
{"formula": "Hf6PtAl2", "space_group": "P-62m", "property": "surface energy and work function", "of": {"face": "(1 1 -2 0)", "terminations": ["2 Hf, with PtAl2 at 1.06 Å beneath it as cut", "Hf, with 2 Hf at 0.53 Å beneath it as cut"]}, "method": {"name": "r²SCAN on a slab", "program": "dft", "known_error": "In our r²SCAN tests, work functions were 0.2 eV too low on average and up to 0.7 (37 faces of 16 crystals), and five elements' mean surface energies within 21% of measurement; compounds' are untested."}, "notes": ["The surface stress is rough: in our test on one face of a metal, it went from 0.8 to 1.9 N/m with the mesh and the thickness.", "The cut breaks 21.8 Hf–Hf (3.13 to 3.25 Å), 17.5 Hf–Al (2.94 Å) and 2.2 Hf–Pt (3.16 Å) bonds per nm², for the two new faces together.", "The slab's two sides differ, so its energy and stress are their means, and any pair of numbers is in the order of the terminations.", "The slab is bare and stoichiometric. A learned potential (PET-OMat) chose its cut and starting positions, from which r²SCAN relaxed it, with its middle held. A reconstruction may have been missed, and no other thickness was tried.", "The values leave out spin–orbit coupling."], "values": {"mean_surface_energy_J_per_m2": 2.12, "work_function_eV": [3.6, 3.96], "mean_tensile_surface_stress_averaged_over_directions_N_per_m": 1.1, "outer_atoms_move_out_from_slab_middle_A": [{"Hf": -0.21}, {"Hf": -0.09}]}, "structure": {"cell": {"a": 7.919, "c": 3.34}, "sites": [["Hf", "3f", 0.3988, 0, 0], ["Hf", "3g", 0.7331, 0, 0.5], ["Pt", "1a", 0, 0, 0], ["Al", "2d", "1/3", "2/3", 0.5]], "relaxed_in": "r²SCAN", "starting_structure": "a calculated one from the Materials Project", "slab": {"atoms": 27, "thickness_A": 11.9, "surface_cell": {"a": 3.34, "b": 13.72, "gamma": 90.0}}}, "ground_state": {"method": "r²SCAN", "program": "dft", "energy_above_hull_meV_per_atom": 0, "magnetic_order": "none"}, "notes_on_the_results": {"notes": ["Another cut of this face gives 2.12 J/m², as the mean of its two sides."]}, "run_times": {"this_property": ["The learned potential PET-OMat, first guess at the structure, which DFT may not use (9 atoms): 10 s on 4 vCPUs (AMD EPYC).", "The learned potential PET-OMat, screening and relaxations of candidate slabs, 4 runs (at most 112 atoms): from 33 s (1 face) to 3.0 min (8 faces) on 16 vCPUs, summing to 5.4 min.", "r²SCAN relaxation in a fixed cell, 2 runs (cell with vacuum, 5 steps): 2.2 min (36 atoms, 25 k-points) and 4.7 min (18 atoms, 55 k-points) on 4 vCPUs (Intel Xeon).", "r²SCAN relaxation in a fixed cell, 2 runs (33 k-points, cell with vacuum, 6 steps): 43 s (27 atoms) and 1.8 min (36 atoms) on 16 vCPUs (AMD EPYC).", "r²SCAN single point, 3 runs: from 48 s (9 atoms, 980 k-points) to 1.7 min (18 atoms, 119 k-points, cell with vacuum) on 4 vCPUs, summing to 3.7 min.", "r²SCAN single point, 3 runs: from 80 s (36 atoms, 68 k-points, cell with vacuum) to 2.8 min (27 atoms, 68 k-points, cell with vacuum) on 16 vCPUs, summing to 5.5 min.", "r²SCAN single point, 3 runs: from 1.8 min (9 atoms, 1,156 k-points) to 3.1 min (27 atoms, 68 k-points, cell with vacuum) on 4 vCPUs, summing to 7.5 min.", "r²SCAN relaxation in a fixed cell (27 atoms, 33 k-points, cell with vacuum, 5 steps): 3.9 min on 4 vCPUs (Intel Xeon Platinum 8175M).", "Together these used 5.1 vCPU-hours.", "These runs were for 5 cuts of its faces together."]}}